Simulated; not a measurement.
{"formula": "Cs2FeO4", "space_group": "Pnma", "property": "refractive index and optical absorption", "method": {"name": "r²SCAN+U by independent particles, moved to HSE06's gap, without excitons, local fields, phonons or spin–orbit coupling", "program": "dft", "known_error": "We have no test on magnets, and in our tests on 54 other crystals with direct gaps over 1.2 eV, it missed the refractive index measured below the gap by 3% on average."}, "notes": ["In a magnet one shift for all transitions is crude, and those within an ion's own shell, which colour many such crystals, are missing.", "The onsets share the error of HSE06's gap. In our tests on 44 magnetic insulators of 3d metals, HSE06 missed the measured gap, mostly an edge of absorption, by 0.7 eV on average, and was usually too wide.", "Coordinates of k are in the reciprocal axes of the conventional cell.", "The remaining notes are on the crystal's structure and ground state.", "In our tests on oxides, the gap in r²SCAN with a U missed measured ones by 0.5 eV on average, and was about as often too wide as too narrow.", "r²SCAN+U can choose the wrong magnetic order, or give one to a crystal that really has none."], "caution": "The crystal's structure or ground state is in some doubt; see the notes after the results.", "structure": {"cell": {"a": 8.429, "b": 6.274, "c": 11.113}, "sites": [["Cs", "4c", 0.0152, 0.25, 0.1939], ["Cs", "4c", 0.3338, 0.25, 0.9087], ["Fe", "4c", 0.2625, 0.25, 0.5811], ["O", "4c", 0.2038, 0.25, 0.4397], ["O", "4c", 0.4564, 0.25, 0.5891], ["O", "8d", 0.1916, 0.036, 0.6473]], "relaxed_in": "r²SCAN+U (U = 2.5 eV on Fe)", "starting_structure": "a calculated one from the Materials Project"}, "values": {"refractive_index_at_long_wavelengths": 1.88, "electronic_permittivity": 3.52, "refractive_index_at_589_nm": 1.95, "refractive_index_at_589_nm_by_polarisation": {"along a": 1.95, "along b": 1.95, "along c": 1.94}, "birefringence_at_long_wavelengths": 0.016, "birefringence_at_589_nm": 0.018, "abbe_number": 15, "onset_of_direct_absorption_at_1_per_μm_eV": 3.53, "onset_above_band_gap_eV": 0.03, "onset_of_direct_absorption_at_10_per_μm_eV": 3.63, "direct_absorption_at_589_nm_per_μm": 0, "efficiency_of_an_ideal_solar_cell_0.5_μm_thick_by_direct_absorption_percent": 1.1}, "ground_state": {"method": "r²SCAN+U", "program": "dft", "energy_above_hull_meV_per_atom": 45, "magnetic_order": "ferromagnetic", "kind_of_order_is_decided_in_this_method": false}, "notes_on_the_results": {"notes": ["Every transition is moved up by 1.38 eV, which makes the least direct gap 3.53 eV, as in HSE06. The band gap in HSE06 is 3.49 eV, and without phonons nothing is absorbed between the two.", "The transition across r²SCAN+U's least direct gap, at a point near k = (0, 0.08, 0), is weak: its Kane energy 2|p|²/m is 0.11 eV, as a mean over polarisations (0.33 along a, 0.00 along b and 0.00 along c). That is summed over the 3 transitions within about 0.03 eV of the lowest. The first transition at that point whose mean Kane energy is 1 eV or more lies 1.12 eV higher.", "The polarisations' onsets lie close together: their spread, from where one reaches 1 per μm to where all do, is 0.04 eV.", "Up to 11 eV, the mean ε₂, smoothed, has 8 peaks, of which the lowest in energy and the most prominent are 2.1 at 3.8 eV, 4.7 at 4.6 eV, 5.7 at 6.1 eV and 6.9 at 6.9 eV.", "The remaining notes are on the crystal's structure and ground state.", "The magnetic order is undecided, since the lowest states are too close to rank with confidence.", "The gap depends on the order: in r²SCAN+U and on the same k-points, another state, with opposed spins and no net moment, has a gap that is 0.14 eV wider."]}, "run_times": {"this_property": ["HSE06 single point with band energies (28 atoms, 18 k-points, bands at 10 k-points, spin-polarised): 87 s on 32 vCPUs (AMD EPYC).", "r²SCAN+U single point with independent-particle optics, 2 runs (28 atoms, 96 k-points, spin-polarised): 86 s (1 k-point for the optics, 66 empty bands) and 34 min (132 empty bands) on 16 vCPUs (AMD EPYC).", "Together these used 10 vCPU-hours."]}}